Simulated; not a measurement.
{"series": "Wet etching by peracetic acid, as an oxidant, with 3 further water molecules: Ge–H, with H or SiH₃ on the centre", "what_changes": "the number of SiH₃ groups on the centre", "about": "These values are gathered from the members' own records, and the series may have further members that aren't given here. A pair of members is compared in the methods that have both. The methods disagree on it if two put it in opposite orders, each by more than any stated margin, and it's otherwise too close to tell if one is within that margin. Signs are counted likewise. A percentage is null where the mean size is within the margin. Agreement between methods doesn't show that they're right.", "quantities": [{"quantity": "the free-energy barrier at 25 °C, in kJ/mol, as the largest rise from the separate reactants, their complex or an intermediate", "methods_and_checks": ["Each cluster is a free molecule, whose name gives the bond that breaks after a dash, or as atoms 1 and 2 of its SMILES, and one step's rate isn't a film's etch rate. The functionals' values are def2-TZVPD single points by PySCF 2.15.1, in SMD water unless another continuum is named, on B3LYP-D4's structures, which a learned potential proposed, and with B3LYP-D4's vibrations. Any CCSD(T) is Psi4 1.11's DLPNO, with MP2's correction to the basis limit and ωB97M-V's solvation. The separate reactants are the cluster alone, and the etchant with its waters, each at 1 mol/L but for water, which is pure. Every method's barrier is along the path whose top is the lowest found by ωB97M-V, though it may start from a minimum beside that path, and every method's highest free energy is on that same path, which needn't be the lowest by the other methods. These calculations missed their check against measurements. ωB97M-V's barriers are 13 kJ/mol (17%) off on average for molecules in water, and order 49 of 53 clearly different pairs rightly, but its differences are about as far off as the measured ones are large. Against films' etch rates it's 27 kJ/mol (30%) off for Si, Ge and their compounds, and 44 (54%) too low for metals' oxides. It orders only 24 of 35 clear pairs of films rightly, and wrongly makes nitride faster than silica in dilute HF, and Ge slower than Si in H₂O₂.", "In our oxidations by peroxides, ωB97M-V is on average 14 kJ/mol (about 12% of the barrier) above CCSD(T) at 100 highest saddles whose O–O is over 1.7 Å, by up to 49, but on average level with it at 292 shorter ones. So a barrier with a long O–O is probably too high, and its choice between two mechanisms with unlike O–O lengths is unreliable.", "The products' complex is the lowest oxidised form that was found, which may lie further steps beyond the last saddle."], "members": [{"member": "GeH₃–H", "note": "Oxidation in one step. Its record lists a doubt.", "ωB97M-V": 136.0, "PBE0-D3(BJ)": 105.0, "r²SCAN-D4": 71.7, "LC-ωPBE-D3(BJ)": 156.6, "ωB97M-V in C-PCM": 146.8}, {"member": "GeH₂(SiH₃)–H", "note": "Oxidation in one step. Its record lists a doubt.", "ωB97M-V": 133.9, "PBE0-D3(BJ)": 105.1, "r²SCAN-D4": 71.0, "LC-ωPBE-D3(BJ)": 154.2, "ωB97M-V in C-PCM": 140.7}, {"member": "GeH(SiH₃)₂–H", "note": "Oxidation in one step. Its record lists a doubt.", "ωB97M-V": 131.8, "PBE0-D3(BJ)": 101.7, "r²SCAN-D4": 69.3, "LC-ωPBE-D3(BJ)": 151.5, "ωB97M-V in C-PCM": 142.0}, {"member": "Ge(SiH₃)₃–H", "note": "Oxidation in one step. Its record lists a doubt.", "ωB97M-V": 127.0, "PBE0-D3(BJ)": 97.9, "r²SCAN-D4": 65.3, "LC-ωPBE-D3(BJ)": 145.0, "ωB97M-V in C-PCM": 138.6}], "agreement": {"margin": 4.0, "all methods": {"on_each_member's_sign": {"agree": 4, "disagree": 0}, "on_each_pair's_order": {"agree": 1, "disagree": 0, "too_close_to_tell": 5}}, "PBE0-D3(BJ) against ωB97M-V": {"on_each_member's_sign": {"agree": 4, "disagree": 0}, "on_each_pair's_order": {"agree": 2, "disagree": 0, "too_close_to_tell": 4}, "mean_difference": -29.8, "mean_absolute_difference_as_percent_of_the_mean_size": 22.5, "mean_absolute_difference_in_changes_between_members_as_percent_of_their_mean_size": 26.1}, "r²SCAN-D4 against ωB97M-V": {"on_each_member's_sign": {"agree": 4, "disagree": 0}, "on_each_pair's_order": {"agree": 2, "disagree": 0, "too_close_to_tell": 4}, "mean_difference": -62.9, "mean_absolute_difference_as_percent_of_the_mean_size": 47.6, "mean_absolute_difference_in_changes_between_members_as_percent_of_their_mean_size": 28.2}, "LC-ωPBE-D3(BJ) against ωB97M-V": {"on_each_member's_sign": {"agree": 4, "disagree": 0}, "on_each_pair's_order": {"agree": 4, "disagree": 0, "too_close_to_tell": 2}, "mean_difference": 19.6, "mean_absolute_difference_as_percent_of_the_mean_size": 14.9, "mean_absolute_difference_in_changes_between_members_as_percent_of_their_mean_size": 28.9}, "ωB97M-V in C-PCM against ωB97M-V": {"on_each_member's_sign": {"agree": 4, "disagree": 0}, "on_each_pair's_order": {"agree": 2, "disagree": 0, "too_close_to_tell": 4}, "mean_difference": 9.85, "mean_absolute_difference_as_percent_of_the_mean_size": 7.5, "mean_absolute_difference_in_changes_between_members_as_percent_of_their_mean_size": 51.5}}}, {"quantity": "the path's highest free energy above the separate reactants at 25 °C, in kJ/mol", "methods_and_checks": ["Each cluster is a free molecule, whose name gives the bond that breaks after a dash, or as atoms 1 and 2 of its SMILES, and one step's rate isn't a film's etch rate. The functionals' values are def2-TZVPD single points by PySCF 2.15.1, in SMD water unless another continuum is named, on B3LYP-D4's structures, which a learned potential proposed, and with B3LYP-D4's vibrations. Any CCSD(T) is Psi4 1.11's DLPNO, with MP2's correction to the basis limit and ωB97M-V's solvation. The separate reactants are the cluster alone, and the etchant with its waters, each at 1 mol/L but for water, which is pure. Every method's barrier is along the path whose top is the lowest found by ωB97M-V, though it may start from a minimum beside that path, and every method's highest free energy is on that same path, which needn't be the lowest by the other methods. These calculations missed their check against measurements. ωB97M-V's barriers are 13 kJ/mol (17%) off on average for molecules in water, and order 49 of 53 clearly different pairs rightly, but its differences are about as far off as the measured ones are large. Against films' etch rates it's 27 kJ/mol (30%) off for Si, Ge and their compounds, and 44 (54%) too low for metals' oxides. It orders only 24 of 35 clear pairs of films rightly, and wrongly makes nitride faster than silica in dilute HF, and Ge slower than Si in H₂O₂.", "In our oxidations by peroxides, ωB97M-V is on average 14 kJ/mol (about 12% of the barrier) above CCSD(T) at 100 highest saddles whose O–O is over 1.7 Å, by up to 49, but on average level with it at 292 shorter ones. So a barrier with a long O–O is probably too high, and its choice between two mechanisms with unlike O–O lengths is unreliable.", "The products' complex is the lowest oxidised form that was found, which may lie further steps beyond the last saddle."], "members": [{"member": "GeH₃–H", "ωB97M-V": 136.0, "PBE0-D3(BJ)": 105.0, "r²SCAN-D4": 71.7, "LC-ωPBE-D3(BJ)": 156.6, "ωB97M-V in C-PCM": 146.8}, {"member": "GeH₂(SiH₃)–H", "ωB97M-V": 133.9, "PBE0-D3(BJ)": 105.1, "r²SCAN-D4": 71.0, "LC-ωPBE-D3(BJ)": 154.2, "ωB97M-V in C-PCM": 140.7}, {"member": "GeH(SiH₃)₂–H", "ωB97M-V": 131.8, "PBE0-D3(BJ)": 101.7, "r²SCAN-D4": 69.3, "LC-ωPBE-D3(BJ)": 151.5, "ωB97M-V in C-PCM": 142.0}, {"member": "Ge(SiH₃)₃–H", "ωB97M-V": 127.0, "PBE0-D3(BJ)": 97.9, "r²SCAN-D4": 65.3, "LC-ωPBE-D3(BJ)": 145.0, "ωB97M-V in C-PCM": 138.6}], "agreement": {"margin": 4.0, "all methods": {"on_each_member's_sign": {"agree": 4, "disagree": 0}, "on_each_pair's_order": {"agree": 1, "disagree": 0, "too_close_to_tell": 5}}, "PBE0-D3(BJ) against ωB97M-V": {"on_each_member's_sign": {"agree": 4, "disagree": 0}, "on_each_pair's_order": {"agree": 2, "disagree": 0, "too_close_to_tell": 4}, "mean_difference": -29.8, "mean_absolute_difference_as_percent_of_the_mean_size": 22.5, "mean_absolute_difference_in_changes_between_members_as_percent_of_their_mean_size": 26.1}, "r²SCAN-D4 against ωB97M-V": {"on_each_member's_sign": {"agree": 4, "disagree": 0}, "on_each_pair's_order": {"agree": 2, "disagree": 0, "too_close_to_tell": 4}, "mean_difference": -62.9, "mean_absolute_difference_as_percent_of_the_mean_size": 47.6, "mean_absolute_difference_in_changes_between_members_as_percent_of_their_mean_size": 28.2}, "LC-ωPBE-D3(BJ) against ωB97M-V": {"on_each_member's_sign": {"agree": 4, "disagree": 0}, "on_each_pair's_order": {"agree": 4, "disagree": 0, "too_close_to_tell": 2}, "mean_difference": 19.6, "mean_absolute_difference_as_percent_of_the_mean_size": 14.9, "mean_absolute_difference_in_changes_between_members_as_percent_of_their_mean_size": 28.9}, "ωB97M-V in C-PCM against ωB97M-V": {"on_each_member's_sign": {"agree": 4, "disagree": 0}, "on_each_pair's_order": {"agree": 2, "disagree": 0, "too_close_to_tell": 4}, "mean_difference": 9.85, "mean_absolute_difference_as_percent_of_the_mean_size": 7.5, "mean_absolute_difference_in_changes_between_members_as_percent_of_their_mean_size": 51.5}}}, {"quantity": "the free energy of the whole reaction with the neutral reagent, between separate molecules with no explicit water at 25 °C, in kJ/mol", "methods_and_checks": ["Each cluster is a free molecule, whose name gives the bond that breaks after a dash, or as atoms 1 and 2 of its SMILES, and one step's rate isn't a film's etch rate. The functionals' values are def2-TZVPD single points by PySCF 2.15.1, in SMD water unless another continuum is named, on B3LYP-D4's structures, which a learned potential proposed, and with B3LYP-D4's vibrations. Any CCSD(T) is Psi4 1.11's DLPNO, with MP2's correction to the basis limit and ωB97M-V's solvation. The separate reactants are the cluster alone, and the etchant with its waters, each at 1 mol/L but for water, which is pure.", "Against eight measured equilibria, ωB97M-V's net reactions are 28 kJ/mol (109%) too favourable for the four in which HF replaces a borate's OH, and 6 (47%) off on average for the rest."], "members": [{"member": "GeH₃–H", "ωB97M-V": -359.3, "PBE0-D3(BJ)": -352.1, "r²SCAN-D4": -344.9, "LC-ωPBE-D3(BJ)": -361.1, "CCSD(T)": -366.3, "ωB97M-V in C-PCM": -349.6}, {"member": "GeH₂(SiH₃)–H", "ωB97M-V": -354.8, "PBE0-D3(BJ)": -347.1, "r²SCAN-D4": -340.2, "LC-ωPBE-D3(BJ)": -356.3, "CCSD(T)": -361.1, "ωB97M-V in C-PCM": -346.0}, {"member": "GeH(SiH₃)₂–H", "ωB97M-V": -349.4, "PBE0-D3(BJ)": -342.7, "r²SCAN-D4": -336.5, "LC-ωPBE-D3(BJ)": -350.7, "CCSD(T)": -355.4, "ωB97M-V in C-PCM": -340.7}, {"member": "Ge(SiH₃)₃–H", "ωB97M-V": -343.7, "PBE0-D3(BJ)": -336.9, "r²SCAN-D4": -330.9, "LC-ωPBE-D3(BJ)": -344.6, "CCSD(T)": -349.4, "ωB97M-V in C-PCM": -335.7}], "agreement": {"margin": 4.0, "all methods": {"on_each_member's_sign": {"agree": 4, "disagree": 0}, "on_each_pair's_order": {"agree": 4, "disagree": 0, "too_close_to_tell": 2}}, "PBE0-D3(BJ) against ωB97M-V": {"on_each_member's_sign": {"agree": 4, "disagree": 0}, "on_each_pair's_order": {"agree": 6, "disagree": 0}, "mean_difference": 7.1, "mean_absolute_difference_as_percent_of_the_mean_size": 2.0, "mean_absolute_difference_in_changes_between_members_as_percent_of_their_mean_size": 6.5}, "r²SCAN-D4 against ωB97M-V": {"on_each_member's_sign": {"agree": 4, "disagree": 0}, "on_each_pair's_order": {"agree": 5, "disagree": 0, "too_close_to_tell": 1}, "mean_difference": 13.7, "mean_absolute_difference_as_percent_of_the_mean_size": 3.9, "mean_absolute_difference_in_changes_between_members_as_percent_of_their_mean_size": 13.2}, "LC-ωPBE-D3(BJ) against ωB97M-V": {"on_each_member's_sign": {"agree": 4, "disagree": 0}, "on_each_pair's_order": {"agree": 6, "disagree": 0}, "mean_difference": -1.38, "mean_absolute_difference_as_percent_of_the_mean_size": 0.4, "mean_absolute_difference_in_changes_between_members_as_percent_of_their_mean_size": 5.6}, "CCSD(T) against ωB97M-V": {"on_each_member's_sign": {"agree": 4, "disagree": 0}, "on_each_pair's_order": {"agree": 6, "disagree": 0}, "mean_difference": -6.25, "mean_absolute_difference_as_percent_of_the_mean_size": 1.8, "mean_absolute_difference_in_changes_between_members_as_percent_of_their_mean_size": 8.0}, "ωB97M-V in C-PCM against ωB97M-V": {"on_each_member's_sign": {"agree": 4, "disagree": 0}, "on_each_pair's_order": {"agree": 5, "disagree": 0, "too_close_to_tell": 1}, "mean_difference": 8.8, "mean_absolute_difference_as_percent_of_the_mean_size": 2.5, "mean_absolute_difference_in_changes_between_members_as_percent_of_their_mean_size": 10.0}}}]}